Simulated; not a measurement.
{"formula": "Rb2Co(SO4)2·6H2O", "space_group": "P2_1/c", "property": "Bader charges", "method": {"name": "r²SCAN+U (U = 2.3 eV on Co), with Bader's analysis of the density", "program": "our DFT code", "known_error": "In our tests on over 100 crystals, our DFT code's and VASP's mean charges of an element differed by 0.01 e in the median, and by about 0.3 e at most, in perchlorates, where our DFT code's match a calculation with all the electrons."}, "notes": ["Sites are numbered by element in the order of the structure's list, and are given only where an element's atoms differ by 0.05 e or more.", "A Bader charge is not an oxidation state: in a salt it's usually smaller, and in an alloy it also counts how the atoms share the space.", "Our own script averages the atoms' charges, and gives any maximum of the density on a bond between two like atoms of a non-metal or metalloid to those atoms.", "The remaining notes are on the crystal's structure and ground state.", "In our tests on oxides, the gap in r²SCAN with a U missed measured ones by 0.5 eV on average, and was about as often too wide as too narrow.", "r²SCAN+U can choose the wrong magnetic order, or give one to a crystal that really has none."], "caution": "The crystal's structure or ground state is in some doubt; see the notes after the results.", "structure": {"cell": {"a": 6.246, "b": 12.376, "c": 9.16, "beta": 105.53}, "sites": [["Rb", "4e", 0.3434, 0.1531, 0.6322], ["Co", "2a", 0, 0, 0], ["H", "4e", 0.0175, 0.6881, 0.649], ["H", "4e", 0.078, 0.5979, 0.7738], ["H", "4e", 0.0859, 0.1256, 0.2473], ["H", "4e", 0.3169, 0.0912, 0.2194], ["H", "4e", 0.3256, 0.644, 0.5259], ["H", "4e", 0.3372, 0.5622, 0.3985], ["S", "4e", 0.2734, 0.6369, 0.0952], ["O", "4e", 0.0168, 0.1134, 0.8286], ["O", "4e", 0.0605, 0.6752, 0.121], ["O", "4e", 0.1631, 0.1123, 0.1691], ["O", "4e", 0.2306, 0.5722, 0.9549], ["O", "4e", 0.2982, 0.5681, 0.4951], ["O", "4e", 0.3935, 0.5683, 0.2247], ["O", "4e", 0.4157, 0.7312, 0.0856]], "relaxed_in": "r²SCAN+U (U = 2.3 eV on Co)", "starting_structure": "a measured one from the Crystallography Open Database"}, "values": {"mean_charges_e": {"Rb": 0.91, "Co": 1.48, "H": 0.64, "S": 4.06, "O": -1.36}, "charges_of_unlike_sites_e": {"O1": -1.27, "O2": -1.44, "O3": -1.26, "O4": -1.44, "O5": -1.27, "O6": -1.43, "O7": -1.44}, "mean_basin_volumes_Å3": {"Rb": 27.1, "Co": 9.4, "H": 1.7, "S": 3.6, "O": 17.6}}, "ground_state": {"method": "r²SCAN+U", "program": "our DFT code", "energy_above_hull_meV_per_atom": 0, "magnetic_order": "ferromagnetic", "kind_of_order_is_decided_in_this_method": false}, "notes_on_the_results": {"notes": ["The remaining notes are on the crystal's structure and ground state.", "The magnetic order is undecided, since the lowest states are too close to rank with confidence."]}, "run_times": {"this_property": ["Our DFT code, r²SCAN+U single point with Bader charges (62 atoms, 63 k-points, spin-polarised): 1.7 min on 16 vCPUs (AMD EPYC)."]}}